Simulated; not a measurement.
{"formula": "K2Na4Ge2O7", "space_group": "P2_1", "property": "spin–orbit splittings at the band edges", "method": {"name": "r²SCAN with spin–orbit coupling", "program": "dft", "known_error": "In our tests on 11 semiconductors with no atom heavier than tellurium, r²SCAN's split-off energies were typically 5% under the measured ones (in Carrier and Wei, arXiv:cond-mat/0403409), while its gaps are usually too narrow, and its spin splittings have had only one test against measurement (Sakano et al., arXiv:1205.3005)."}, "notes": ["The bands, and so the gap, were made self-consistent with spin–orbit coupling, with no atom moved.", "Coordinates of k are in the reciprocal axes of the conventional cell.", "The remaining notes are on the crystal's structure and ground state.", "The gap in r²SCAN is typically 20 to 30% too narrow, by our tests."], "values": {"r²SCAN_gap_without_the_coupling_eV": 3.8, "r²SCAN_gap_with_the_coupling_eV": 3.8, "valence_top_at": "near k = (0.25, 0, 0.25)", "conduction_bottom_at": "Γ", "valence_spin_splitting_meV": 3, "conduction_spin_splitting_meV": 0, "conduction_spin_splitting_coefficient_α_eV_Å": "under 0.05"}, "structure": {"cell": {"a": 5.981, "b": 29.154, "c": 5.982, "beta": 119.65}, "sites": [["K", "2a", 0.0188, 0, 0.2967], ["K", "2a", 0.1107, 0.3045, 0.3561], ["K", "2a", 0.1927, 0.6036, 0.5686], ["K", "2a", 0.4558, 0.3034, 0.0557], ["Na", "2a", 0.1661, 0.4219, 0.1281], ["Na", "2a", 0.1842, 0.1, 0.108], ["Na", "2a", 0.1998, 0.695, 0.9042], ["Na", "2a", 0.2219, 0.2014, 0.7086], ["Na", "2a", 0.2573, 0.9158, 0.7248], ["Na", "2a", 0.342, 0.5197, 0.3295], ["Na", "2a", 0.3617, 0.417, 0.7278], ["Na", "2a", 0.4052, 0.1949, 0.2995], ["Ge", "2a", 0.1864, 0.7546, 0.2968], ["Ge", "2a", 0.2365, 0.8661, 0.2995], ["Ge", "2a", 0.3219, 0.0091, 0.9367], ["Ge", "2a", 0.4513, 0.1104, 0.7669], ["O", "2a", 0.016, 0.9058, 0.2967], ["O", "2a", 0.0274, 0.9801, 0.7806], ["O", "2a", 0.0765, 0.2356, 0.9919], ["O", "2a", 0.1041, 0.8128, 0.3326], ["O", "2a", 0.1961, 0.7276, 0.5638], ["O", "2a", 0.2396, 0.5929, 0.1497], ["O", "2a", 0.2547, 0.8679, 0.0169], ["O", "2a", 0.2647, 0.0582, 0.7239], ["O", "2a", 0.2688, 0.139, 0.4732], ["O", "2a", 0.4177, 0.031, 0.2413], ["O", "2a", 0.446, 0.4733, 0.0712], ["O", "2a", 0.4503, 0.1445, 0.0087], ["O", "2a", 0.4592, 0.3748, 0.4302], ["O", "2a", 0.4749, 0.7495, 0.2927]], "relaxed_in": "r²SCAN", "starting_structure": "a calculated one from the Materials Project"}, "ground_state": {"method": "r²SCAN", "program": "dft", "energy_above_hull_meV_per_atom": 2, "magnetic_order": "none"}, "notes_on_the_results": {"notes": ["Without the coupling, neither edge is a threefold level that lies clear of the other bands, so no split-off energy is given.", "Spins at the valence edge: the next level's spin isn't opposed to the edge's. The edge and the nearest level with an opposed spin lie 3.0 meV apart. The edge is a valley away from the k-points at which time reversal makes them meet, so it has no linear coefficient.", "Spins at the conduction edge: the band's two branches lie within 1 meV of each other. Near Γ they have no splitting that is linear in k, or one with a coefficient under 0.05 eV Å."]}, "run_times": {"this_property": ["r²SCAN+SOC single point with band energies (60 atoms, 16 k-points, with a search for the band edges over many further k-points): 10 min on 16 vCPUs (Intel Xeon)."]}}